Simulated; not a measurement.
{"material": "amorphous Ge₄₆Te₅₄", "family": "selector and phase-change alloys", "design": {"base": "Te", "second": "Ge", "second_percent": 46, "third": null, "third_percent": 0, "fourth": null, "fourth_percent": 0}, "nominal_atomic_percent": {"Ge": 46.0, "Te": 54.0}, "method": "One cell of this glass, which learned potentials quenched from the melt and DFT then relaxed. One cell's values scatter about the glass's. The melts were cooled under a load, which was chosen to bring six trial glasses near their measured densities. So fast a quench leaves more disorder than a real glass has, and the composition may really crystallise or unmix. VASP then calculated the cells in r²SCAN+rVV10 at one k-point, without spin. A cell counts as relaxed if no force is over 0.15 eV/Å. A learned potential proposes how the ions follow a strain or a field, and directions in which it slides are pinned. That can leave one cell's modulus a fifth too high. The moduli are Voigt's averages, an upper bound. Neighbours are counted within 0.4 Å of the sum of their covalent radii but not across four-membered rings, and their means are over the atoms. The mean bond length averages each kind of bond's median. The formation energy is from the elements' crystals and molecules, whose runs had their own cutoff and k-meshes, with no correction. The electrons' responses are plain r²SCAN's. The spectrum is of independent electrons on a finer mesh, with the empty bands raised by HSE06's shift. Tauc's line is fitted where α is 100,000 to 400,000 per cm. The index is at 1550 nm, from that spectrum alone. The index leaves out the defects' absorption, below the Tauc gap or under 0.25 eV in r²SCAN. A nearly gapless cell's index can be a fifth from the others'.", "check_against_measurements": {"summary": "Against measurements on chalcogenide films and glasses, this method's mean error, and its root-mean-square error in a change, were: density 3% low and 4% (32 cases, and 1 with no value); Young's modulus 14% low and 20% (32 cases); index 7% high and 11% (18 cases); dielectric constant κ 4% high and 24% (8 cases, and 2 with no value); Tauc gap 22% low and 29% (27 cases). Over amorphous materials of all sorts, they were 1% high and 2% for 50 bond lengths, and 1% high and 13% for 53 coordination numbers. Between like materials the Tauc gap did no better than predicting no change. There were too few cases to judge dielectric constant κ. No formation energy or thermal conductivity was compared.", "properties": {"density": {"bar": "met", "least_change_taken_as_resolved": "10%"}, "Young's modulus": {"bar": "missed, with an error in a change of 20%, against a bar of 13% and 44% for predicting no change", "least_change_taken_as_resolved": "22%"}, "refractive index": {"bar": "missed, with an error in a change of 11%, against a bar of 3.5% and 22% for predicting no change", "least_change_taken_as_resolved": "13%"}, "mean bond length": {"bar": "missed, with an error in a change of 2.7% among films, against a bar of 2% and 22% for predicting no change", "least_change_taken_as_resolved": "4%"}, "mean coordination number": {"bar": "missed, with an error in a change of 13% (15% among films), against a bar of 10% and 69% for predicting no change", "least_change_taken_as_resolved": "17%"}}, "failed": {"Tauc gap, between like materials": "an error in a change of 29%, against a bar of 9% and 24% for predicting no change"}}, "atoms_in_the_cell": {"Ge": 46, "Te": 54}, "density_g_per_cm3": 5.595, "youngs_modulus_gpa": 32.525, "mean_coordination": 2.96, "mean_bond_length_angstrom": 2.748, "formation_energy_ev_per_atom": 0.059, "refractive_index": 5.028, "bulk_modulus_gpa": 23.64, "shear_modulus_gpa": 12.798, "hse06_gap_between_levels_at_gamma_ev": 0.53, "failures": ["It gave no response to a field. Its ε∞ was very uneven or far too large, as a level in the gap can make it, and is left out."], "structure_from_the_learned_potential": {"cubic_cell_side_angstrom": 14.351, "positions_angstrom": {"Ge": [[9.737, 5.361, 1.009], [13.367, 8.072, 10.898], [12.098, 12.911, 3.312], [3.877, 12.098, 5.988], [13.083, 4.716, 11.901], [13.648, 3.136, 0.773], [13.392, 5.409, 3.446], [12.822, 14.141, 7.074], [14.005, 0.946, 12.484], [7.607, 9.586, 7.492], [11.844, 11.729, 12.058], [4.051, 11.458, 12.491], [0.231, 3.39, 6.856], [3.328, 11.209, 2.332], [5.554, 7.344, 0.008], [9.269, 3.884, 13.251], [2.228, 2.25, 5.681], [3.177, 4.514, 2.378], [4.135, 8.064, 6.995], [8.945, 3.347, 9.22], [1.598, 14.216, 4.273], [8.652, 10.641, 13.646], [13.151, 6.988, 7.456], [6.154, 3.231, 1.025], [10.651, 1.032, 0.473], [7.662, 10.905, 11.186], [8.378, 3.182, 4.968], [4.126, 9.542, 9.141], [2.661, 3.239, 9.909], [13.539, 6.504, 1.154], [0.837, 9.54, 12.08], [6.005, 3.485, 11.4], [0.956, 13.15, 12.886], [8.465, 12.04, 2.649], [7.516, 13.91, 7.075], [10.767, 2.22, 4.745], [4.191, 8.921, 12.929], [5.68, 2.971, 7.57], [10.202, 14.198, 10.156], [8.429, 8.501, 2.439], [6.173, 9.357, 3.616], [11.423, 3.217, 8.476], [0.315, 10.646, 5.485], [2.479, 6.392, 6.088], [11.438, 10.487, 8.638], [10.179, 9.637, 5.013]], "Te": [[2.884, 7.798, 10.944], [3.253, 9.725, 5.141], [8.955, 11.985, 9.095], [11.765, 6.461, 13.582], [2.067, 9.018, 0.182], [3.666, 1.539, 11.834], [11.968, 11.646, 5.803], [13.408, 0.46, 0.766], [10.062, 8.358, 7.464], [1.429, 12.907, 6.701], [1.542, 2.781, 13.177], [10.998, 9.387, 11.233], [1.985, 11.747, 10.82], [6.499, 1.375, 5.166], [1.101, 5.558, 8.183], [9.674, 14.344, 2.94], [3.899, 4.346, 5.192], [7.464, 4.676, 2.823], [13.297, 0.719, 4.531], [3.132, 12.995, 0.118], [10.338, 10.375, 1.91], [8.127, 7.688, 14.215], [11.817, 5.873, 9.691], [4.776, 4.94, 9.467], [0.773, 3.403, 3.032], [13.612, 11.343, 13.904], [9.858, 13.133, 12.958], [10.311, 0.817, 7.246], [13.866, 1.935, 8.913], [4.103, 1.987, 1.903], [5.295, 12.378, 8.062], [7.68, 1.795, 13.796], [0.681, 7.414, 4.346], [7.904, 11.477, 5.169], [13.307, 8.843, 2.144], [9.934, 6.839, 3.75], [11.242, 3.343, 2.093], [12.76, 13.043, 10.021], [4.929, 4.886, 13.625], [6.653, 11.792, 0.808], [8.154, 4.779, 7.118], [0.733, 11.793, 2.983], [1.445, 6.283, 14.133], [4.511, 13.242, 3.766], [14.17, 9.268, 8.584], [7.1, 1.385, 9.433], [4.575, 7.51, 2.366], [12.129, 4.31, 5.989], [5.93, 12.878, 11.443], [6.571, 8.706, 10.002], [3.325, 1.422, 7.973], [11.318, 2.6, 12.136], [8.28, 5.167, 11.136], [6.486, 7.625, 5.802]]}}, "structure_relaxed_by_dft": {"cubic_cell_side_angstrom": 14.481, "positions_angstrom": {"Ge": [[9.764, 5.414, 1.139], [13.427, 8.101, 10.994], [12.27, 13.035, 3.335], [3.957, 12.204, 5.954], [13.106, 4.715, 11.978], [13.926, 3.245, 0.792], [13.608, 5.455, 3.52], [12.993, 14.181, 7.043], [13.999, 1.04, 12.519], [7.651, 9.591, 7.567], [11.877, 11.869, 12.221], [4.091, 11.583, 12.649], [0.201, 3.487, 6.852], [3.35, 11.311, 2.288], [5.623, 7.463, 14.469], [9.327, 3.886, 13.462], [2.25, 2.175, 5.819], [3.226, 4.61, 2.495], [4.192, 8.108, 7.083], [9.027, 3.387, 9.236], [1.633, 14.366, 4.213], [8.765, 10.717, 13.747], [13.37, 7.023, 7.609], [6.18, 3.252, 1.078], [10.742, 1.006, 0.581], [7.608, 11.084, 11.364], [8.413, 3.237, 5.056], [4.145, 9.6, 9.237], [2.722, 3.25, 10.034], [13.694, 6.413, 1.105], [0.776, 9.632, 12.18], [6.066, 3.526, 11.523], [0.925, 13.323, 12.949], [8.678, 12.067, 2.649], [7.536, 14.096, 7.21], [10.888, 2.384, 4.739], [4.138, 9.007, 13.05], [5.716, 3.022, 7.691], [10.236, 14.364, 10.23], [8.426, 8.609, 2.4], [6.261, 9.568, 3.646], [11.462, 3.074, 8.356], [0.386, 10.725, 5.451], [2.547, 6.413, 6.124], [11.463, 10.581, 8.738], [10.486, 9.588, 4.951]], "Te": [[2.852, 7.874, 11.026], [3.307, 9.808, 5.221], [8.98, 12.085, 9.275], [11.84, 6.41, 13.702], [1.971, 9.141, 0.163], [3.622, 1.652, 12.069], [12.201, 11.744, 5.792], [13.564, 0.542, 0.746], [10.163, 8.455, 7.533], [1.502, 13.04, 6.653], [1.361, 3.153, 13.058], [11.061, 9.497, 11.312], [2.021, 11.795, 10.967], [6.531, 1.403, 5.262], [1.18, 5.582, 8.266], [9.788, 14.424, 3.051], [3.935, 4.304, 5.28], [7.481, 4.752, 2.898], [13.433, 0.766, 4.54], [3.117, 13.134, 0.105], [10.51, 10.344, 1.896], [8.194, 7.73, 14.299], [11.917, 5.91, 9.736], [4.829, 4.998, 9.619], [0.841, 3.396, 3.081], [13.701, 11.509, 14.036], [9.888, 13.258, 13.161], [10.462, 0.688, 7.331], [13.943, 2.004, 8.892], [4.049, 2.051, 1.91], [5.408, 12.403, 8.035], [7.712, 1.777, 13.989], [0.91, 7.412, 4.251], [8.275, 11.398, 5.182], [13.463, 8.804, 2.045], [9.785, 6.921, 3.884], [11.354, 3.361, 2.158], [12.812, 13.276, 10.272], [5.005, 4.997, 13.757], [6.754, 11.689, 0.908], [8.197, 4.9, 7.224], [0.759, 11.911, 2.951], [1.526, 6.363, 14.252], [4.648, 13.313, 3.715], [14.242, 9.363, 8.709], [7.194, 1.41, 9.518], [4.613, 7.761, 2.301], [12.149, 4.475, 6.042], [5.885, 13.103, 11.606], [6.601, 8.812, 10.162], [3.455, 1.358, 8.12], [11.368, 2.607, 12.277], [8.439, 5.108, 11.227], [6.527, 7.69, 5.84]]}}, "run_times": ["melt and quench on a learned NEP in LAMMPS, and an anneal on PET-MAD-S 1.6, 6 runs (100 atoms): 828 to 1,325 s each on 4 vCPUs (AMD EPYC).", "r²SCAN+rVV10 relaxation in VASP, 5 runs (100 atoms): 402 to 1,744 s each on 16 vCPUs (AMD EPYC).", "r²SCAN response to a field in VASP, with no result, 3 runs: 68 to 81 s each on 16 vCPUs (AMD EPYC).", "r²SCAN+rVV10 elastic constants in VASP, 4 runs (100 atoms): 720 to 1,239 s each on 16 vCPUs (AMD EPYC).", "HSE06 levels in VASP, 4 runs (100 atoms): 169 to 443 s each on 16 vCPUs (AMD EPYC, Intel Xeon).", "r²SCAN optical spectrum in VASP, 4 runs (100 atoms): 321 to 734 s each on 16 vCPUs (AMD EPYC, Intel Xeon).", "r²SCAN response to a field in VASP (100 atoms): 4,900 s on 16 vCPUs (AMD EPYC).", "r²SCAN+rVV10 force constants in VASP (100 atoms): 668 s on 16 vCPUs (AMD EPYC).", "r²SCAN+rVV10 elastic constants in VASP, with no result: 388 s on 16 vCPUs (AMD EPYC)."]}